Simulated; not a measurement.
{"formula": "CaPrO(BO3)", "space_group": "Pnma", "property": "refractive index and optical absorption", "method": {"name": "r²SCAN by independent particles, moved to HSE06's gap, without excitons, local fields, phonons or spin–orbit coupling", "program": "our DFT code", "known_error": "We have no test with 4f electrons held in the core, and in our tests on 54 other crystals with direct gaps over 1.2 eV, it missed the refractive index measured below the gap by 3% on average."}, "notes": ["The 4f electrons of Pr are held in the core, so every transition from or to them is missing, and the real crystal can absorb light below these onsets.", "The remaining notes are on the crystal's structure and ground state.", "Pr is calculated as trivalent, with its 4f electrons held in the core, so their moment and levels are left out. Its PAW file is pslibrary's, regenerated with an added f projector that was set by agreement with VASP.", "Pr's filled 4f level can really lie above the anions' bands, and narrow the gap greatly.", "The gap in r²SCAN is usually too narrow, unless a real 4f level lies inside it."], "structure": {"cell": {"a": 10.588, "b": 3.749, "c": 9.992}, "sites": [["Ca", "4c", 0.0791, 0.25, 0.185], ["Pr", "4c", 0.1234, 0.25, 0.5857], ["B", "4c", 0.1924, 0.25, 0.8708], ["O", "4c", 0.0648, 0.25, 0.837], ["O", "4c", 0.2282, 0.25, 0.0041], ["O", "4c", 0.2816, 0.25, 0.7681], ["O", "4c", 0.5009, 0.25, 0.1116]], "relaxed_in": "r²SCAN", "starting_structure": "a guess, made by putting other elements into another crystal's structure, and relaxing or resizing it with learned potentials"}, "values": {"refractive_index_at_long_wavelengths": 1.76, "electronic_permittivity": 3.1, "refractive_index_at_589_nm": 1.78, "refractive_index_at_589_nm_by_polarisation": {"along a": 1.78, "along b": 1.77, "along c": 1.8}, "birefringence_at_long_wavelengths": 0.022, "birefringence_at_589_nm": 0.024, "abbe_number": 51, "onset_of_direct_absorption_at_1_per_μm_eV": 5.9, "onset_above_band_gap_eV": 0.38, "onset_of_direct_absorption_at_10_per_μm_eV": 7.05, "direct_absorption_at_589_nm_per_μm": 0, "efficiency_of_an_ideal_solar_cell_0.5_μm_thick_by_direct_absorption_percent": 0.0}, "ground_state": {"method": "r²SCAN", "program": "our DFT code", "energy_above_hull_meV_per_atom": 21, "magnetic_order_without_4f_moments": "none"}, "notes_on_the_results": {"notes": ["Every transition is moved up by 1.10 eV, which makes the least direct gap 5.52 eV, as in HSE06. That is also its band gap.", "The transition across r²SCAN's least direct gap, at Γ, is forbidden or nearly so: its Kane energy 2|p|²/m is under 0.01 eV. The first transition at that point whose mean Kane energy is 1 eV or more lies 0.34 eV higher.", "Direct absorption that is under 1 per μm, but can still matter in a thick piece, begins at the least direct gap of 5.52 eV.", "Some polarisation reaches 1 per μm at 5.83 eV, and at 6.29 eV all of them do, a spread of 0.46 eV. By axis, it is first reached at 6.03 eV along a, 6.29 eV along b and 5.83 eV along c.", "Up to 13 eV, the mean ε₂, smoothed by 0.1 eV, has peaks of 4.5 at 9.4 eV and 5.0 at 10.9 eV.", "The onsets share the error of HSE06's gap. In our tests on crystals other than halides to which it gave 4 to 6 eV, HSE06 missed 14 measured band gaps by 0.4 eV on average, nearly always too narrow, and 28 edges of absorption by as much, either way."]}, "run_times": {"this_property": ["Our DFT code, HSE06 single point with band energies (28 atoms, 12 k-points, bands at 4 k-points): 2.2 min on 16 vCPUs (Intel Xeon).", "Our DFT code, r²SCAN single point with independent-particle optics (28 atoms, 40 k-points, 20-point k-mesh for the optics, 221 bands, k·p interpolation between the k-points): 2.7 min on 4 vCPUs (Intel Xeon).", "Our DFT code, r²SCAN single point with independent-particle optics (28 atoms, 40 k-points, 1 k-point for the optics, 89 empty bands): 62 s on 4 vCPUs (Intel Xeon).", "Together these used 51 vCPU-minutes."]}}